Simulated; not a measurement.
{"formula": "Li2CdUSe4", "space_group": "P2/m", "property": "effective masses", "method": {"name": "r²SCAN without spin–orbit coupling or phonons, as the bare bands' conductivity masses, averaged over each edge's carriers at 300 K", "program": "The DFT code and BoltzTraP2 26.3.1"}, "notes": ["A carrier's mass is the harmonic mean over directions.", "The distance to the next band is the least at one k-point, among the states within 0.1 eV of the edge.", "A density-of-states mass is that of one band with both spins which would hold as many carriers.", "The moments are held in their order, which a real crystal may have lost at 300 K. Another order, even of nearly the same energy, can halve or double a heavy mass.", "In reality an actinide's 5f bands are much changed by spin–orbit coupling and by correlation, which are left out, so the figures for any edge that is made of them are only a rough guide.", "Coordinates of k are in the reciprocal axes of the conventional cell.", "The remaining notes are on the crystal's structure and ground state.", "A partly filled 5f shell has several states in r²SCAN, and a calculation can end in one that is up to 0.1 eV per atom above the lowest, with another gap and another ranking of the magnetic orders.", "The ground state's moments on uranium are the spins alone, without the orbital moments that spin–orbit coupling brings. The real moments on uranium, and their order, may be quite different, or they may vanish.", "r²SCAN puts the filled 5f levels of uranium too high and the empty ones too low, so the real gap may be much wider than r²SCAN's.", "r²SCAN can choose the wrong magnetic order, or give one to a crystal that really has none."], "caution": "Some of these results are doubtful; see the notes after them.", "values": {"electron_mass_mₑ": 4.6, "electron_masses_by_direction_mₑ": {"along b": 2.6, "at 6° from c": 4.9, "at 6° from the normal to the bc plane": 16}, "electron_density_of_states_mass_mₑ": 3.7, "effective_density_of_conduction_states_at_300_K_per_cm3": 1.8e+20, "conduction_bottom_at": "zone-boundary point k = (0, 0.5, 0)", "distance_to_the_next_conduction_band_of_its_spin_eV": 0.19, "distance_to_the_conduction_bottom_of_the_other_spin_eV": 0.88, "hole_mass_mₑ": 1.6, "hole_masses_by_direction_mₑ": {"along b": 0.55, "at 8° from [101]": 9.9, "at 8° from [10−1]": 46}, "hole_density_of_states_mass_mₑ": 3.1, "effective_density_of_valence_states_at_300_K_per_cm3": 1.4e+20, "valence_top_at": "zone-boundary point k = (0.5, 0, 0)", "distance_to_the_next_valence_band_of_its_spin_eV": 0.43, "distance_to_the_valence_top_of_the_other_spin_eV": 0.87}, "structure": {"cell": {"a": 6.858, "b": 4.093, "c": 6.909, "beta": 109.52}, "sites": [["Li", "1a", 0, 0, 0], ["Li", "1e", 0.5, 0.5, 0], ["Cd", "1f", 0, 0.5, 0.5], ["U", "1g", 0.5, 0, 0.5], ["Se", "2m", 0.2475, 0, 0.7458], ["Se", "2n", 0.2542, 0.5, 0.2402]], "relaxed_in": "r²SCAN", "starting_structure": "a calculated one from the Alexandria database"}, "ground_state": {"method": "r²SCAN", "program": "dft", "energy_above_hull_meV_per_atom": 35, "magnetic_order": "ferromagnetic", "kind_of_order_is_decided_in_this_method": false}, "notes_on_the_results": {"notes": ["HSE06 puts the valence top near k = (0.33, 0.2, 0.33), so the holes' masses may differ from these.", "The gap of these bands, 0.44 eV, is well under HSE06's, 2.12, so their edges may be other states than the real ones, or have other shapes.", "The remaining notes are on the crystal's structure and ground state.", "The magnetic order is undecided, since the states that were compared may fill their orbitals differently.", "The gap depends on the magnetic order: on the k-points of the final runs in r²SCAN, an order with opposed spins at +15.1 meV per U has a gap about 0.3 eV wider than the given order's."], "on_the_method": {"known_error": "We have no test on magnets or on bands as narrow as its electrons', whose masses depend strongly on the functional, and whose real carriers often hop as small polarons."}}, "run_times": {"this_property": ["r²SCAN single point with band energies, 5 runs (8 atoms, 240 k-points, spin-polarised): from 35 s (bands at 90 k-points) to 82 s (bands at 320 k-points) on 16 vCPUs (Intel Xeon), summing to 4.1 min.", "BoltzTraP2, band interpolation and Boltzmann transport (8 atoms, 4 bands, 597 irreducible k-points): 11 s on 4 vCPUs (AMD EPYC).", "Together these used 67 vCPU-minutes."]}}